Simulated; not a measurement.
{"formula": "Np2H2TeS", "space_group": "P-3m1", "property": "orbital make-up of the electronic states", "method": {"name": "r²SCAN, with Löwdin's projections of the states", "program": "our DFT code", "known_error": "In our tests on 61 crystals, our DFT code and VASP agreed within 0.05 eV on a centre and 1 point on a share nine times in ten, but another choice of orbitals often changes a share by 10 to 60% of itself, and typically moves a centre by 0.1 eV, or by 0.3 for an early metal's d and 0.7 for a metal's p."}, "notes": ["Our DFT code projects the states on free atoms' orbitals, made orthogonal by Löwdin's method, and our own script averages over energy, so counts and shares are approximate.", "A shell's centre is the mean energy of the middle 80% of its filled states, over all its element's atoms, and its marks are the means around their 10% and 90% points. Its count includes its share of the bonds, so a formally empty shell has one too.", "Energies are from the valence-band top, and states are counted down to −12 eV, or −17 for Np 6d, Te 5s, Te 5p and S 3p. A shell may have gaps between its marks, so its centre is a mean and needn't be a level. Weight in a distant band can pull a mark far out, and the centre too.", "In reality the 5f states of Np are much changed by spin–orbit coupling and by correlation, which are left out, so their figures are only a rough guide.", "The shares of the highest filled and the lowest empty state are means over any states that are degenerate with them. Those within 0.3 eV can differ, since a flatter band nearby can outweigh that state.", "The rest of the states lies in shells that aren't named, such as most elements' outer s, or in no orbital, as between the atoms. Most metals' empty p shells aren't projected on, so their neighbours' counts and shares take in part of that weight.", "The d shell of Np is wide enough to take in part of the neighbours' states, so its weight in the filled states can be too high.", "These states are calculated without spin–orbit coupling, which would split Te 5p.", "The remaining notes are on the crystal's structure and ground state.", "A partly filled 5f shell has several states in r²SCAN, and a calculation can end in one that is up to 0.1 eV per atom above the lowest, with another gap and another ranking of the magnetic orders.", "The ground state's moments on neptunium are the spins alone, without the orbital moments that spin–orbit coupling brings. The real moments on neptunium, and their order, may be quite different, or they may vanish.", "r²SCAN puts the filled 5f levels of neptunium too high and the empty ones too low, so the real gap may be much wider than r²SCAN's.", "The ground state's two gaps alone don't show whether spin–orbit coupling has inverted the bands.", "With spin–orbit coupling a gap in r²SCAN is usually too narrow, unless the bands are inverted, so it needn't be nearer the real one than the gap without.", "r²SCAN can choose the wrong magnetic order, or give one to a crystal that really has none."], "caution": "The crystal's structure or ground state is in some doubt; see the notes after the results.", "values": {"filled_shells": {"Np 6d": {"electrons_per_atom": 2.1, "centre_eV": null, "lower_mark_eV": null, "upper_mark_eV": -1.5}, "Np 5f": {"electrons_per_atom": 4.2, "centre_eV": -0.42, "lower_mark_eV": -1.6, "upper_mark_eV": -0.1}, "H 1s": {"electrons_per_atom": 1.1, "centre_eV": -3.64, "lower_mark_eV": -5.4, "upper_mark_eV": -2.2}, "Te 5s": {"electrons_per_atom": 1.6, "centre_eV": -10.89, "lower_mark_eV": -11.2, "upper_mark_eV": -10.1}, "Te 5p": {"electrons_per_atom": 4.2, "centre_eV": -2.41, "lower_mark_eV": -4.2, "upper_mark_eV": -1.1}, "S 3p": {"electrons_per_atom": 4.5, "centre_eV": -3.86, "lower_mark_eV": -5.2, "upper_mark_eV": -2.6}}, "shares_within_0.3_eV_of_the_valence_band_top_percent": {"Np 5f": 89, "Te 5p": 5, "Np 6d": 3, "S 3p": 2, "the rest": 1}, "shares_within_0.3_eV_of_the_conduction_band_bottom_percent": {"Np 5f": 49, "Np 6d": 40, "Te 5p": 3, "H 1s": 1, "S 3p": 1, "the rest": 6}, "shares_of_the_highest_filled_state_percent": {"Np 5f": 79, "Np 6d": 8, "Te 5p": 8, "S 3p": 5}, "shares_of_the_lowest_empty_state_percent": {"Np 6d": 48, "Np 5f": 42, "H 1s": 2, "Te 5s": 1, "the rest": 7}}, "structure": {"cell": {"a": 4.007, "c": 8.12}, "sites": [["Np", "2d", "1/3", "2/3", 0.2731], ["H", "2d", "1/3", "2/3", 0.7351], ["Te", "1a", 0, 0, 0], ["S", "1b", 0, 0, 0.5]], "relaxed_in": "r²SCAN", "starting_structure": "a calculated one from the Alexandria database"}, "ground_state": {"method": "r²SCAN", "program": "our DFT code", "energy_above_hull_meV_per_atom": 14, "magnetic_order": "antiferromagnetic", "kind_of_order_is_decided_in_this_method": false}, "notes_on_the_results": {"notes": ["Part of Np 6d lies far down, among the s bands, which pull its lower mark down to −9.7 eV, and can pull its centre too, which comes out at −3.84 eV, so neither is given as a value.", "The remaining notes are on the crystal's structure and ground state.", "Its orders lie further apart than couplings of spins could put them, mostly by their fillings of the 5f orbitals, so the order is in doubt."]}, "run_times": {"this_property": ["Our DFT code, r²SCAN single point with density of states (12 atoms, 243 k-points, 1,024-point k-mesh for the density of states, spin-polarised): 31 s on 16 vCPUs (Intel Xeon)."]}}